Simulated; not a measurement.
{"formula": "RbPdF3", "space_group": "Pm-3m", "property": "altermagnetism and spin splitting", "method": {"name": "r²SCAN", "program": "dft", "known_error": "Its classing of a given order agreed with a second analysis for all 137 antiferromagnets in our tests, so it is as sure as the calculated order and structure."}, "notes": ["In the calculated order, spins are opposed in all of the Pd–Pd pairs at 4.30 Å and in none at 6.08 Å. The real crystal's pattern can be another.", "The remaining notes are on the crystal's structure and ground state.", "r²SCAN can choose the wrong magnetic order, or give one to a crystal that really has none."], "caution": "The crystal's structure or ground state is in some doubt; see the notes after the results.", "structure": {"cell": {"a": 4.3}, "sites": [["Rb", "1a", 0, 0, 0], ["Pd", "1b", 0.5, 0.5, 0.5], ["F", "3c", 0, 0.5, 0.5]], "relaxed_in": "r²SCAN", "starting_structure": "a calculated one from the Materials Project"}, "values": {"is_altermagnet": false, "largest_spin_moment_within_a_sphere_μB": 1.22}, "ground_state": {"method": "r²SCAN", "program": "dft", "energy_above_hull_meV_per_atom": 0, "magnetic_order": "antiferromagnetic"}, "notes_on_the_results": {"notes": ["It isn't an altermagnet, since a translation takes one spin's atoms to the other's, which makes the two spins' bands the same at every k-point. None of the orders that were searched is one.", "The remaining notes are on the crystal's structure and ground state.", "Learned potentials relaxed some other structures of this formula and put them higher, and DFT didn't calculate them, so one may still be lower.", "Without a U, the gap in r²SCAN of a compound with moments on an open d shell can be several times too narrow."]}}